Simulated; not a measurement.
{"formula": "V2C", "space_group": "Pbcn", "property": "the elastic constants, and the bulk, shear and Young's moduli, in a hybrid", "method": {"name": "small strains in a hybrid, starting from the crystal as relaxed in B3LYP", "program": "dft", "run_in": "B3LYP", "as_run": ["The DFT code strained the relaxed crystal in B3LYP. Its stresses are corrected for a coarse k-mesh by runs of r²SCAN. r²SCAN has next to no gap there, so that correction is rough. With unscreened exchange a metal's shear constants may be further off."], "in_general": "The crystal is strained slightly along each independent direction, in the hybrid that relaxed it and its own magnetic order. Each cell's atoms are relaxed on a coarse k-mesh, and r²SCAN's change of stress on a fine one corrects for that, except in a magnetic or correlated insulator, or where a strain nearly closes r²SCAN's gap. The moduli are Hill's means at 0 K. The DFT code relaxes the crystal and each strained cell's atoms, and gives the stresses. Our own scripts combine them and fit the constants.", "caveats": ["Those differ slightly, which adds to the error of any difference between the runs, and can by itself fail a check."]}, "caution": "Some of these results are doubtful; see the notes after them.", "values": {"bulk_modulus_in_GPa": 260, "shear_modulus_in_GPa": 131, "Young's_modulus_in_GPa": 336}, "structure": {"cell": {"a": 4.47, "b": 5.833, "c": 4.993}, "sites": [["V", "8d", 0.2359, 0.1132, 0.0745], ["C", "4c", 0, 0.3758, 0.25]], "relaxed_in": "B3LYP", "starting_structure": "a measured one from the Crystallography Open Database"}, "notes_on_the_results": {"notes": ["The DFT code strained the relaxed crystal in B3LYP. Its stresses are corrected for a coarse k-mesh by runs of r²SCAN. r²SCAN has next to no gap there, so that correction is rough. With unscreened exchange a metal's shear constants may be further off.", "Elastic constants in GPa (atoms relaxed under strains of about 2%, x along a and y in the plane of a and b): C₁₁ = 476, C₁₂ = 160, C₁₃ = 153, C₂₂ = 402, C₂₃ = 205, C₃₃ = 430, C₄₄ = 138, C₅₅ = 120, C₆₆ = 139.", "A polycrystal, by Hill's mean: bulk modulus 260 GPa, shear modulus 131 GPa, Young's modulus 336 GPa, Poisson's ratio 0.28.", "With 192 k-points on the coarse mesh in place of 108, the bulk and shear moduli are 260 and 127 GPa, and single strains' stiffnesses move by up to 6%.", "Held at the hybrid's lattice and not its own, and with its atoms relaxed, r²SCAN gives a bulk modulus of 255 GPa and a shear modulus of 129 GPa."], "on_the_method": {"caveats": ["With 192 k-points on the coarse mesh in place of 108, the bulk and shear moduli are 260 and 127 GPa, and single strains' stiffnesses move by up to 6%."]}}, "run_times": {"this_calculation": ["r²SCAN relaxation in a fixed cell for the elastic constants, 7 runs (12 atoms, 1,560 k-points): from 73 s (5 steps) to 3.8 min (6 steps) on 16 vCPUs, summing to 14 min.", "B3LYP relaxation in a fixed cell for the elastic constants, 6 runs (12 atoms, 108 k-points): from 3.7 min to 13 min (both of those: 4 steps) on 16 vCPUs, summing to 35 min.", "r²SCAN single point for the elastic constants, 12 runs (12 atoms): from 8 s (108 k-points) to 17 s (192 k-points) on 4 vCPUs (AMD EPYC), summing to 2.3 min.", "r²SCAN single point for the elastic constants, 6 runs (12 atoms, 1,560 k-points): 16 to 22 s each on 16 vCPUs (AMD EPYC), summing to 1.9 min.", "B3LYP single point for the elastic constants, 6 runs (12 atoms, 192 k-points): 2.2 to 5.3 min each on 16 vCPUs, summing to 20 min.", "Together these used 19 vCPU-hours."]}}